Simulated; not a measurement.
{"formula": "Nb4AlC3", "space_group": "P6_3/mmc", "property": "relaxed structure and ground state", "method": {"name": "optB86b-vdW", "program": "VASP 6.6.1", "in_general": "The crystal is relaxed with density functional theory in VASP, a plane-wave PAW code, using optB86b-vdW, a nonlocal van der Waals functional, with spin. DFT starts from a learned potential's guess (PET-MAD or PET-OMat) where that lies near the starting structure, and from the starting structure too where the guess goes far. A few collinear magnetic orders are tried wherever a moment survives, and the relaxation keeps the starting symmetry unless such an order lowers it. All this is at 0 K, for perfectly ordered crystals, without zero-point energy, spin–orbit coupling or a Hubbard U. VASP gives the energies, forces and stresses, and our own optimiser moves the atoms and the cell, with the stress corrected for the finite cutoff."}, "values": {"volume_Å3_per_atom": 12.92, "density_g_per_cm3": 6.99, "formation_energy_eV_per_atom": -0.64, "band_gap_eV": 0.0, "magnetic_order": "none"}, "structure": {"cell": {"a": 3.137, "c": 24.241}, "sites": [["Nb", "4e", 0, 0, 0.1571], ["Nb", "4f", "1/3", "2/3", 0.0551], ["Al", "2c", "1/3", "2/3", 0.25], ["C", "2a", 0, 0, 0], ["C", "4f", "1/3", "2/3", 0.6084]], "relaxed_in": "optB86b-vdW", "starting_structure": "a calculated one from the Materials Project", "before_relaxation": {"space_group": "P6_3/mmc", "cell": {"a": 3.16, "c": 24.365}, "sites": [["Nb", "4e", 0, 0, 0.1572], ["Nb", "4f", "1/3", "2/3", 0.0552], ["Al", "2c", "1/3", "2/3", 0.25], ["C", "2a", 0, 0, 0], ["C", "4f", "1/3", "2/3", 0.6087]]}}, "notes_on_the_results": {"notes": ["Relaxed Nb₄AlC₃: space group P6_3/mmc, 16 atoms in the primitive cell, 12.92 Å³ per atom, 6.99 g/cm³", "Neighbours: Nb1 has 3 C at 2.16 Å, 3 Al at 2.89 Å and 9 Nb (3 at 3.06 and 6 at 3.14 Å). Nb2 has 6 C (3 at 2.22 and 3 at 2.25 Å) and 12 Nb (3 at 3.06, 6 at 3.14 and 3 at 3.23 Å) [NbC₆ octahedron]. Al has 6 Nb at 2.89 Å and 6 Al at 3.14 Å [anticuboctahedron]. C1 has 6 Nb at 2.25 Å. C2 has 6 Nb (3 at 2.16 and 3 at 2.22 Å).", "Formation energy: −0.640 eV per atom, from bcc Nb (space group Im-3m), fcc Al (space group Fm-3m) and graphite (space group P6_3/mmc).", "Magnetism: no moments. No lower state came from starting with parallel spins.", "Band gap (optB86b-vdW): none, so it is a metal. Its electrons could fill whole bands, but these overlap the next by at least 1.42 eV. The density of states at the Fermi level, averaged over about 0.1 eV, is 0.29 per eV per atom."]}, "run_times": {"this_calculation": ["VASP, optB86b-vdW single point, 4 runs (16 atoms): from 59 s (36 k-points, spin-polarised, light settings) to 2.9 min (200 k-points, light settings) on 32 vCPUs (AMD EPYC), summing to 7.6 min.", "The learned potential PET-OMat, finite-difference Hessian to precondition DFT's relaxation, 2 runs (16 atoms): 7 to 10 s each on 4 vCPUs (AMD EPYC).", "VASP, optB86b-vdW relaxation, 2 runs (16 atoms): 5.5 min (338 k-points, 3 steps) and 6.3 min (200 k-points, 5 steps) on 32 vCPUs (AMD EPYC).", "VASP, optB86b-vdW single point with band energies (16 atoms, 294 k-points, bands at 90 k-points): 4.2 min on 32 vCPUs (AMD EPYC).", "Together these used 13 vCPU-hours."]}}